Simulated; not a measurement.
{"formula": "CaFeO3", "space_group": "P-1", "property": "orbital make-up of the electronic states", "method": {"name": "r²SCAN+U (U = 2.5 eV on Fe), with Löwdin's projections of the states", "program": "our DFT code", "known_error": "In our tests on eleven compounds of Cr to Ni, VASP's U, which acts on other orbitals than our DFT code's, gave the d states 1 to 9 points more of the valence edge, in one made the lowest empty state another band's, and moved the d states' centre up by up to 0.4 eV and the anion's p down by up to 0.6 in the five where those were compared, while another choice of orbitals often changes a share by 10 to 60% of itself."}, "notes": ["Our DFT code projects the states on free atoms' orbitals, made orthogonal by Löwdin's method, and our own script averages over energy, so counts and shares are approximate.", "A shell's centre is the mean energy of the middle 80% of its filled states, over all its element's atoms, and its marks are the means around their 10% and 90% points. Its count includes its share of the bonds, so a formally empty shell has one too.", "What a shell has below the lowest energy that is counted, as in the 2s bands of N, O and F, is left out, so its count can be short.", "Energies are from the valence-band top, and states are counted down to −12 eV. A shell may have gaps between its marks, so its centre is a mean and needn't be a level. Weight in a distant band can pull a mark far out, and the centre too.", "The U lowers the filled states of the shell that it acts on and raises the empty ones, so these figures depend on its size.", "The shares of the highest filled and the lowest empty state are means over any states that are degenerate with them. Those within 0.3 eV can differ, since a flatter band nearby can outweigh that state.", "The rest of the states lies in shells that aren't named, such as most elements' outer s, or in no orbital, as between the atoms. Most metals' empty p shells aren't projected on, so their neighbours' counts and shares take in part of that weight.", "The empty d shell of Ca is projected on for the shares, and not for the counts.", "The d shell of Ca is wide enough to take in part of the neighbours' states, so its weight in the filled states can be too high.", "The remaining notes are on the crystal's structure and ground state.", "In our tests on oxides, the gap in r²SCAN with a U missed measured ones by 0.5 eV on average, and was about as often too wide as too narrow.", "r²SCAN+U can choose the wrong magnetic order, or give one to a crystal that really has none."], "caution": "The crystal's structure or ground state is in some doubt; see the notes after the results.", "structure": {"cell": {"a": 5.072, "b": 5.363, "c": 5.576, "alpha": 62.11, "beta": 73.2, "gamma": 85.7}, "sites": [["Ca", "2i", 0.2016, 0.6639, 0.6535], ["Fe", "1a", 0, 0, 0], ["Fe", "1d", 0.5, 0, 0], ["O", "2i", 0.1772, 0.0626, 0.2274], ["O", "2i", 0.1881, 0.6829, 0.0714], ["O", "2i", 0.3692, 0.2166, 0.697]], "relaxed_in": "r²SCAN+U (U = 2.5 eV on Fe)", "starting_structure": "a guess, made by putting other elements into a known structure and scaling its cell"}, "values": {"filled_shells": {"Fe 3d": {"electrons_per_atom": 5.7, "centre_eV": -5.54, "lower_mark_eV": -7.1, "upper_mark_eV": -2.1}, "O 2p": {"electrons_per_atom": 5.1, "centre_eV": -2.44, "lower_mark_eV": -4.9, "upper_mark_eV": -0.8}}, "shares_within_0.3_eV_of_the_valence_band_top_percent": {"O 2p": 74, "Fe 3d": 21, "Ca 3d": 3, "the rest": 3}, "shares_within_0.3_eV_of_the_conduction_band_bottom_percent": {"O 2p": 56, "Fe 3d": 37, "Ca 3d": 3, "the rest": 4}, "shares_of_the_highest_filled_state_percent": {"O 2p": 79, "Fe 3d": 17, "Ca 3d": 1, "the rest": 3}, "shares_of_the_lowest_empty_state_percent": {"O 2p": 59, "Fe 3d": 32, "Ca 3d": 3, "the rest": 6}}, "ground_state": {"method": "r²SCAN+U", "program": "our DFT code", "energy_above_hull_meV_per_atom": 137, "magnetic_order": "antiferromagnetic"}, "notes_on_the_results": {"notes": ["The remaining notes are on the crystal's structure and ground state.", "The crystal's relaxation began in space group P6_3/mmc with 10 atoms in the primitive cell, and didn't keep that symmetry.", "The crystal lies 137 meV per atom above another structure of this formula, one from the Materials Project in space group Pnma.", "The electrons with a U may settle in several states, and this is the lowest that a search found in this cell."]}, "run_times": {"this_property": ["Our DFT code, r²SCAN+U single point with density of states, 2 runs (20 atoms, 75 k-points, 792-point k-mesh for the density of states, spin-polarised): 3.9 to 4.2 min each on 16 vCPUs (Intel Xeon).", "Of these, the runs added for the analysis of the shells (methods run: r²SCAN+U) used 63 vCPU-minutes.", "Of these, the runs added for the analysis of the band edges (methods run: r²SCAN+U) used 67 vCPU-minutes.", "A calculation may also rest on runs that weren't added for it."]}}